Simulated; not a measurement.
{"formula": "HfIr2", "space_group": "C2/m", "property": "optical response and colour of a metal", "method": {"name": "r²SCAN", "program": "dft", "known_error": "In our tests on 21 metals, its reflectance near 633 nm missed the measured one by 4 percentage points in the median, but by 19 to 28 in copper, TiN and AuAl₂, and in an earlier test by 38 in VN."}, "notes": ["The spectrum is that of independent particles, without local fields or spin–orbit coupling. The free electrons' damping isn't calculated, but taken as 0.1 eV. The transitions between bands are smeared by 0.1 eV, and their lifetimes, which would smooth peaks and dips, are left out.", "A reflectance is a flat surface's at normal incidence, and the colour is that of its mirror reflection in daylight. They and ε are means over polarisations. The film is free-standing and has that mean ε, and the sunlight is AM1.5G. The sphere is far smaller than the wavelength, and a value for a range is a mean over photon energy.", "The lowest plasmon is taken as the first energy at which ε₁ rises through zero with an ε₂ under 2, or under 5 if that zero is sharp. The strongest peak of energy loss can lie far higher. Over 8 eV ε₁ often grazes zero, so the plasmon can be many eV wide, and another zero could have counted. Its energy hasn't been tested against measurement."], "values": {"unscreened_plasma_energy_of_free_electrons_eV": 4.54, "least_unscreened_plasma_energy_over_polarisations_eV": 3.88, "polarisation_of_plasmon_and_onset": "in the direction in which the crystal conducts best", "lowest_plasmon_eV": 14.78, "interband_onset_eV": null, "reflectance_percent": {"450 nm": 54, "550 nm": 52, "633 nm": 51, "650 nm": 52}, "permittivity_at_633_nm": {"ε1": 7.2, "ε2": 23}, "interband_ε2": {"0.5 eV": 53, "0.75 eV": 43, "1 eV": 32, "1.25 eV": 28, "1.5 eV": 26, "2 eV": 22, "3 eV": 22, "5 eV": 14}, "colour_CIELAB": {"L*": 77, "a*": 0, "b*": -2, "C*": 2}, "sunlight_absorbed_by_an_opaque_piece_percent": 43, "daylight_through_a_10_nm_film_percent": 19, "width_of_hyperbolic_range_eV": 0.0, "absorption_of_a_small_sphere_in_water_um2_per_um3": {"400 to 700 nm": 9.2, "700 to 1350 nm": 4.8}, "mean_interband_ε2_from_800_to_2500_nm": 35}, "structure": {"cell": {"a": 8.858, "b": 4.049, "c": 5.564, "beta": 105.4}, "sites": [["Hf", "4i", 0.3544, 0, 0.1865], ["Ir", "2a", 0, 0, 0], ["Ir", "2c", 0, 0, 0.5], ["Ir", "4i", 0.3223, 0, 0.667]], "relaxed_in": "r²SCAN", "starting_structure": "a calculated one from the Alexandria database"}, "ground_state": {"method": "r²SCAN", "program": "dft", "energy_above_hull_meV_per_atom": 63, "magnetic_order": "none"}, "notes_on_the_results": {"notes": ["The free electrons' plasma energy is 4.54 eV (5.0 along b, 4.7 nearly perpendicular to the ab plane and 3.9 at 6° from a). The plasmon is given for light polarised in the direction in which the crystal conducts best. That polarisation's ε₁ first rises through zero at 1.41 eV, but with an ε₂ of 22 that is too damped to count as a plasmon. The lowest zero that is sharp, or has little loss, is the plasmon at 14.78 eV.", "For light polarised in the direction in which the crystal conducts best, the ε₂ of the transitions between bands is already over 1 at 0.3 eV, the lowest energy that is looked at, so no onset is given. A clear window, in which it stays under 1 just above the plasmon, is looked for only where the plasmon lies under 5 eV.", "At 633 nm, by axis, ε is 3.0 + 30i at 35° from a, 8.5 + 20i at 51° from c and 10 + 17i along b. Depending on the polarisation, the reflectance runs from 46 to 59%, a contrast of 13 points.", "The absorption of a small sphere of it in water has no strong, clear peak between 0.5 and 5 eV, but rises to 38 μm² per μm³ by 5 eV. The sphere's plasmon needs ε₁ near −3.5 and a small ε₂.", "From 2.69 eV to 4.99 eV, ε₁ is negative for one polarisation and positive for another, and that is the widest of several such stretches. But to count as hyperbolic it has to be larger in size than ε₂ in both, and no such range is 0.05 eV wide. Within that stretch it comes nearest at 4.27 eV, where ε is −3.6 + 19i along b and 2.9 + 16i at 36° from c.", "The remaining notes are on the crystal's structure and ground state.", "The crystal lies 63 meV per atom above another structure of this formula, one from OQMD in space group I4_1/amd."]}, "run_times": {"this_property": ["r²SCAN single point with independent-particle optics (6 atoms, 648 k-points, 324-point k-mesh for the optics, 121 bands, k·p interpolation between the k-points): 1.7 min on 4 vCPUs (AMD EPYC)."]}}